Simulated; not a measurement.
{"formula": "AuSe4S2Cl2", "space_group": "P-1", "property": "electric field gradients and quadrupole couplings", "method": {"name": "r²SCAN+rVV10", "program": "dft", "known_error": "These runs use the DFT code's usual PAW data, as the ground state did."}, "notes": ["The gradients are for atoms at rest. Vzz is the tensor's principal value of largest size. A coupling is the size of eQVzz/h, for the isotope's tabulated quadrupole moment Q (Stone, IAEA, INDC(NDS)-0833, 2021). A site's number counts its element's sites in the structure's order.", "Spin–orbit coupling is left out, which can move the gradients at and beside Au. In our tests it moved some heavy elements' by next to nothing, and Bi's in Bi₂Se₃ by over half.", "The gradients are those of the magnetic state, whose order, uneven filling of the orbitals or slight distortion can give a site a gradient or an asymmetry that the structure's symmetry forbids. Where it makes a site's atoms differ, the largest is given. An NQR line leaves out the hyperfine field of that order, which would split it.", "The remaining notes are on the crystal's structure and ground state.", "Without a U, the gap in r²SCAN+rVV10 of a compound with moments on an open d shell can be several times too narrow.", "r²SCAN+rVV10 can choose the wrong magnetic order, or give one to a crystal that really has none."], "structure": {"cell": {"a": 4.227, "b": 7.592, "c": 7.885, "alpha": 67.12, "beta": 81.92, "gamma": 85.85}, "sites": [["Au", "1a", 0, 0, 0], ["Se", "2i", 0.1467, 0.2356, 0.4726], ["Se", "2i", 0.198, 0.7232, 0.2748], ["S", "2i", -0.0305, 0.4809, 0.2449], ["Cl", "2i", 0.4035, 0.8829, 0.8136]], "relaxed_in": "r²SCAN+rVV10", "starting_structure": "a calculated one, made by putting other elements into a structure from the Materials Project or the Crystallography Open Database and relaxing it with the learned potential PET-OMat"}, "values": {"sites": {"Au": {"Vzz_1e21_V_per_m2": 22.1, "asymmetry": 0.11, "Vzz_axis": "at 90° to its shortest bond (to Cl)", "isotope": "197Au", "quadrupole_coupling_size_MHz": 292, "highest_NQR_line_MHz": 146}, "Se1": {"Vzz_1e21_V_per_m2": -70.2, "asymmetry": 0.22}, "Se2": {"Vzz_1e21_V_per_m2": -37.2, "asymmetry": 0.46}, "S": {"Vzz_1e21_V_per_m2": -27.4, "asymmetry": 0.42, "isotope": "33S", "quadrupole_coupling_size_MHz": 46.0, "highest_NQR_line_MHz": 23.7}, "Cl": {"Vzz_1e21_V_per_m2": 18.3, "asymmetry": 0.04, "isotope": "35Cl", "quadrupole_coupling_size_MHz": 36.1, "highest_NQR_line_MHz": 18.1}}}, "ground_state": {"method": "r²SCAN+rVV10", "program": "dft", "energy_above_hull_meV_per_atom": 67, "magnetic_order": "antiferromagnetic"}, "notes_on_the_results": {"notes": ["By Löwdin's projections in the DFT code, Au's d orbitals hold 9.53 electrons, and dxy + dx²−y² − (dxz + dyz)/2 − dz² is −0.31, with z along the axis of Vzz. These counts move charge from anions to cations, so they compare only between sites with like neighbours, and to about 0.03 electron. A positive imbalance makes Vzz more positive, but uneven p orbitals, which aren't counted, often outweigh it.", "The gradient at Au is less sure than the known error says. Those of linear gold(I) were 11 to 38% too small, and those of square-planar gold(III) up to 1.9 mm/s off, most of all where the measured one is near zero."]}, "run_times": {"this_property": ["r²SCAN+rVV10 single point with electric field gradients (18 atoms, 100 k-points, spin-polarised): 2.0 min on 16 vCPUs (Intel Xeon).", "r²SCAN+rVV10 single point (18 atoms, 100 k-points, spin-polarised): 2.4 min on 16 vCPUs (Intel Xeon).", "Together these used 70 vCPU-minutes."]}}